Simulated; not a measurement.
{"formula": "PaCl5", "space_group": "C2/c", "property": "electronic permittivity and Born charges", "method": {"name": "HSE06 perturbation theory, with the ions held, on the structure from r²SCAN+rVV10", "program": "dft", "known_error": "In our tests of HSE06 on 19 crystals without moments, the electronic permittivity was typically 2% from the measured one, and at worst 35% too low, but no tested crystal had Pa or a heavier actinide."}, "notes": ["The indices and the reflectance, at normal incidence, hold well below the gap and above the vibrations, and the polarisability is by Clausius and Mossotti's relation. A single permittivity is a mean over directions, and the single index and the reflectance follow from the mean electronic permittivity. The principal indices are listed lowest first, and the birefringence is their spread.", "Tensors have x along a and y in the plane of a and b, and a Born tensor is that of the atom at its site's listed position, with a row for each direction of the field. An element's sites are numbered in the structure's order.", "The structure's stability wasn't tested in HSE06.", "The values leave out spin–orbit coupling.", "The remaining notes are on the crystal's structure and ground state.", "Few compounds of Pa have been made, so a missing competing phase is likelier than usual.", "Where empty 5f levels set the gap, that in r²SCAN+rVV10 can be far narrower than a hybrid functional's, and we haven't tested it against measurement.", "With spin–orbit coupling a gap in r²SCAN+rVV10 is usually too narrow, so it needn't be nearer the real one than the gap without."], "values": {"electronic_permittivity": 3.22, "refractive_index": 1.8, "principal_refractive_indices": [1.746, 1.762, 1.875], "birefringence": 0.129, "reflectance_below_the_gap": 0.081, "electronic_polarisability_Å3_per_formula_unit": 18.2, "electronic_permittivity_tensor": [[3.12, 0, -0.09], [0, 3.05, 0], [-0.09, 0, 3.5]], "born_charges_e": [{"site": "Pa", "mean": 5.21, "tensor": [[4.97, 0, -0.34], [0, 4.42, 0], [-0.33, 0, 6.23]]}, {"site": "Cl1", "mean": -0.99, "tensor": [[-0.31, 0, 0.06], [0, -2.1, 0], [0.08, 0, -0.56]]}, {"site": "Cl2", "mean": -1.21, "tensor": [[-0.41, 0.16, 0.64], [0.1, -0.91, -0.41], [0.65, -0.49, -2.32]]}, {"site": "Cl3", "mean": -0.9, "tensor": [[-1.93, 0.02, -0.5], [0.02, -0.25, -0.01], [-0.52, 0.02, -0.51]]}]}, "structure": {"cell": {"a": 7.883, "b": 11.307, "c": 8.41, "beta": 106.9}, "sites": [["Pa", "4e", 0, 0.0727, 0.25], ["Cl", "4e", 0, 0.2939, 0.25], ["Cl", "8f", 0.0097, 0.131, 0.9374], ["Cl", "8f", 0.1717, 0.4326, 0.6573]], "relaxed_in": "r²SCAN+rVV10", "starting_structure": "a measured one from the Crystallography Open Database"}, "ground_state": {"method": "r²SCAN+rVV10", "program": "dft", "energy_above_hull_meV_per_atom": 0, "magnetic_order": "none"}, "run_times": {"this_property": ["HSE06 single point (12 atoms, 16 k-points): 47 s on 16 vCPUs (AMD EPYC).", "HSE06 DFPT permittivity and Born charges with their ground state (12 atoms, 16 k-points): 8.5 min on 32 vCPUs (Intel Xeon).", "Together these used 4.8 vCPU-hours."]}}